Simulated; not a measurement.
{"formula": "La4Bi2O9", "space_group": "P1", "property": "piezoelectric response", "method": {"name": "r²SCAN, from the Berry phases and stresses of strained cells, the Born charges and the vibrations at Γ, at 0 K", "program": "dft", "known_error": "In our tests of r²SCAN on three crystals like wurtzite, d₃₃ was 2 to 20% from the measured one, and a soft crystal's coefficients, or those whose electrons' and atoms' parts largely cancel, can be much further off."}, "notes": ["The coefficients are the independent ones of one domain, in Voigt's notation, with x along a and y in the plane of a and b. e is for a held strain, and d for a free crystal. Both change sign in the inverted crystal.", "The values leave out spin–orbit coupling.", "The remaining notes are on the crystal's structure and ground state.", "With spin–orbit coupling a gap in r²SCAN is usually too narrow, so it needn't be nearer the real one than the gap without."], "caution": "The crystal's structure or ground state is in some doubt; see the notes after the results.", "structure": {"cell": {"a": 5.815, "b": 5.842, "c": 9.325, "alpha": 108.78, "beta": 93.94, "gamma": 92.45}, "sites": [["La", "1a", 0, 0, 0], ["La", "1a", 0.0092, 0.3597, 0.723], ["La", "1a", 0.0465, 0.6783, 0.3611], ["La", "1a", 0.5638, 0.4941, 0.0176], ["Bi", "1a", 0.4609, 0.8434, 0.7441], ["Bi", "1a", 0.6219, 0.0811, 0.3179], ["O", "1a", 0.1668, 0.598, 0.5796], ["O", "1a", 0.2702, 0.1703, 0.8591], ["O", "1a", 0.2928, 0.7077, 0.9003], ["O", "1a", 0.3832, 0.7468, 0.2599], ["O", "1a", 0.7608, 0.6578, 0.844], ["O", "1a", 0.7666, 0.1747, 0.8648], ["O", "1a", 0.8241, 0.8332, 0.1748], ["O", "1a", 0.837, 0.3302, 0.2028], ["O", "1a", 0.8519, 0.0498, 0.4926]], "relaxed_in": "r²SCAN", "starting_structure": "a calculated one from the Materials Project"}, "values": {"largest_longitudinal_e_C_per_m2": 1.47, "largest_longitudinal_d_pC_per_N": 36.3, "largest_shear_d_pC_per_N": 63.6, "size_of_hydrostatic_d_pC_per_N": 16.6, "largest_longitudinal_g_mV_m_per_N": 182, "largest_thickness_coupling_k2_percent": 15.5, "largest_shear_thickness_coupling_k2_percent": 21.5, "largest_clamped_film_e31f_C_per_m2": 1.43, "largest_harvesting_figure_GPa": 10.4, "e_C_per_m2": {"e11": -0.84, "e12": -0.81, "e13": -0.52, "e14": 0.6, "e15": -0.09, "e16": 0.03, "e21": 0.0, "e22": -0.55, "e23": 0.09, "e24": 0.32, "e25": 0.63, "e26": -0.45, "e31": -0.57, "e32": -0.46, "e33": -0.39, "e34": 0.01, "e35": -0.24, "e36": 0.19}, "d_pC_per_N": {"d11": -8.0, "d12": -6.3, "d13": 1.0, "d14": 26.2, "d15": -9.2, "d16": 9.6, "d21": 3.2, "d22": -8.3, "d23": -1.2, "d24": 5.5, "d25": 60.4, "d26": -27.6, "d31": -6.0, "d32": -2.1, "d33": 0.6, "d34": 4.5, "d35": -20.9, "d36": 14.2}}, "ground_state": {"method": "r²SCAN", "program": "dft", "energy_above_hull_meV_per_atom": 96, "magnetic_order": "none"}, "notes_on_the_results": {"notes": ["Elastic constants, with the atoms free and no field: C₁₁ = 97.5, C₁₂ = 28.4, C₁₃ = 36.8, C₂₂ = 115, C₂₃ = 44.8, C₃₃ = 107, C₄₄ = 26.3, C₅₅ = 13.4 and C₆₆ = 23.4 GPa, among others.", "The longitudinal e is largest in size along (x, y, z) = (0.73, −0.42, 0.54), at −1.47 C/m². Of that, −0.31 comes from the electrons with the atoms held, and −1.16 from the atoms' shifts.", "A plate's most nearly longitudinal thickness vibration has a coupling k² of up to 15.5%, with the plate's normal along (x, y, z) = (0.73, −0.50, 0.47). Along it, the static permittivity with the cell held is 17.2, and the stiffness against stretching is 74 GPa. A shear thickness vibration's k² is up to 21.5%, with the normal along (x, y, z) = (0.12, −0.71, 0.70). Its motion is along (x, y, z) = (0.99, −0.03, −0.11), with an e of 0.78 C/m² in size and a stiffness at zero field of 14.7 GPa. The static permittivity along that normal is 17.0.", "In a film that its substrate holds in the plane, the transverse coefficient e₃₁,f, which is the charge on its faces for a stretch in the plane, is up to 1.43 C/m² in size, with the film's normal along (x, y, z) = (−0.26, −0.86, 0.44). With that normal, e₃₁,f is −1.43 C/m² for a stretch along (x, y, z) = (0.73, 0.12, 0.67), against −0.26 for one across that. Of the −1.43, −0.40 comes from the electrons with the atoms held, and −1.03 from the atoms' shifts. The harvesting figure e₃₁,f²/ε is up to 10.4 GPa, with the normal along (x, y, z) = (−0.28, −0.82, 0.50), where e₃₁,f is 1.42 C/m² in size and the film's relative permittivity is 21.7.", "In size, the largest longitudinal d is 36.3 pC/N, along (x, y, z) = (0.67, −0.53, 0.52). The largest voltage coefficient g of a plate with electrodes on its faces, which is d over the free crystal's permittivity, both along its normal, is 182 mV m/N, along (x, y, z) = (0.68, −0.53, 0.50). The largest shear coefficient of any cut is 63.6 pC/N in size, with the field along (x, y, z) = (0.10, −0.75, 0.66), and the shear in a plane that contains the field. The hydrostatic coefficient, which is the polarisation that an equal pressure on all sides gives, is 16.6 pC/N in size.", "The remaining notes are on the crystal's structure and ground state.", "The crystal's relaxation moved far from the starting structure.", "Without spin–orbit coupling, a wide gap in r²SCAN of an oxide of Bi is typically within about 10% of the measured edge of absorption."]}, "run_times": {"this_property": ["r²SCAN DFPT Γ-point phonons, permittivity and Born charges with their ground state (15 atoms, 36 k-points, further k-points of its own for the field's response): 65 s on 16 vCPUs (AMD EPYC).", "r²SCAN single point with Berry-phase polarisation, 13 runs (15 atoms, 75 k-points): 37 to 57 s each on 16 vCPUs (AMD EPYC), summing to 9.9 min.", "Together these used 2.9 vCPU-hours."]}}